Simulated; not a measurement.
{"formula": "Ba6RhPtAg2", "space_group": "P2_1/c", "property": "relaxed structure and formation energy", "method": {"name": "r²SCAN", "program": "our DFT code", "known_error": "On alloys and other crystals with few anions or none in our tests, it missed measured formation enthalpies by 0.05 eV per atom and volumes by 1.5% on average. Its competing phases and elements may have used any of our builds. Put on one zero, their energies agreed within 0.13 meV per atom in nine of ten, but about one magnetic run in fifty ended in another state."}, "notes": ["A learned potential took the relaxation's first steps, and DFT finished it. No distortion of lower symmetry was looked for, except any that an order of spins or orbitals brings, so the crystal may be unstable against one.", "The values with spin–orbit coupling rest on a further run, with no atom moved. All the others leave it out. In our tests on six compounds, our DFT code and VASP differed by 0.01 eV per atom on average in the coupling's effect on the formation energy.", "The hull is built from a list of measured and predicted phases of these elements, in the same method. Most of those were relaxed by a learned potential and then loosely by DFT, which in a few left the potential's cell as it was.", "In our tests the cohesive energies of 22 transition metals missed by 0.4 eV per atom on average, and a compound carries its elements' errors in proportion.", "The states at the Fermi level are averaged over about 0.1 eV.", "A label such as Ba1 counts that element's sites, in the structure's order.", "The formation energy is relative to bcc Ba, fcc Rh, fcc Pt and fcc Ag.", "Our list of phases has no other structure of this formula, so none was compared."], "values": {"formation_energy_eV_per_atom": -0.365, "energy_above_hull_meV_per_atom": 29, "cohesive_energy_eV_per_atom": 3.27, "band_gap_eV": 0.0, "states_at_fermi_level_per_eV_per_atom": 0.7, "unenhanced_sommerfeld_coefficient_mJ_per_K2_per_mol_of_atoms": 1.65, "density_g_per_cm3": 5.59, "volume_Å3_per_atom": 39.76, "magnetic_order": "none", "formation_energy_with_spin_orbit_eV_per_atom": -0.348, "band_gap_with_spin_orbit_eV": 0.0, "states_at_fermi_level_with_spin_orbit_per_eV_per_atom": 0.71, "dimensions_of_bonding": 3, "is_polar": false, "nearest_neighbours_Å": {"Ba–Rh": 3.05, "Ba–Pt": 3.12, "Ba–Ag": 3.42}, "neighbours": {"Ba1": "1 Rh at 3.05 Å, 1 Pt at 3.13 Å and 2 Ag at 3.42 and 3.52 Å", "Ba2": "1 Rh at 3.10 Å, 1 Pt at 3.12 Å (Rh–Ba–Pt 141°) and 3 Ag (1 at 3.51, 1 at 3.62 and 1 at 4.09 Å)", "Ba3": "1 Rh at 3.05 Å, 1 Pt at 3.18 Å and 3 Ag (1 at 3.49, 1 at 3.61 and 1 at 4.07 Å)", "Rh": "6 Ba (4 at 3.05 and 2 at 3.10 Å) [octahedron]", "Pt": "6 Ba (2 at 3.12, 2 at 3.13 and 2 at 3.18 Å) [octahedron]", "Ag": "8 Ba (6 at 3.42 to 3.62 and 2 at 4.07 to 4.09 Å)"}, "lowest_mixture_of_other_formulas": [{"formula": "Ba3Rh", "space_group": "C2/m", "share_of_atoms": 0.4, "formation_energy_eV_per_atom": -0.224, "structure_is_by_analogy": true}, {"formula": "BaAg2", "space_group": "P6/mmm", "share_of_atoms": 0.3, "formation_energy_eV_per_atom": -0.291, "structure_is_from": "the Materials Project"}, {"formula": "Ba2Pt", "space_group": "R-3m", "share_of_atoms": 0.3, "formation_energy_eV_per_atom": -0.723, "structure_is_from": "Alexandria"}], "energy_above_that_mixture_meV_per_atom": 29}, "structure": {"cell": {"a": 7.848, "b": 8.693, "c": 14.012, "beta": 123.72}, "sites": [["Ba", "4e", 0.1229, 0.0365, 0.2469], ["Ba", "4e", 0.2338, 0.6899, 0.0594], ["Ba", "4e", 0.3784, 0.1824, 0.0589], ["Rh", "2a", 0, 0, 0], ["Pt", "2d", 0.5, 0, 0.5], ["Ag", "4e", 0.2964, 0.1011, 0.7502]], "relaxed_in": "r²SCAN", "before_relaxation": {"source": "a calculated one from the Alexandria database", "space_group": "P2_1/c", "cell": {"a": 7.868, "b": 8.81, "c": 14.109, "beta": 123.51}, "sites": [["Ba", "4e", 0.119, 0.0369, 0.2476], ["Ba", "4e", 0.2315, 0.6885, 0.0602], ["Ba", "4e", 0.3833, 0.182, 0.0595], ["Rh", "2a", 0, 0, 0], ["Pt", "2d", 0.5, 0, 0.5], ["Ag", "4e", 0.3008, 0.1043, 0.7505]]}}, "notes_on_the_results": {"notes": ["The BaAg₂ in the mixture lies 7 meV per atom below a measured form, which is in space group Imma (COD 2009180).", "No lower state came from starting with parallel spins. The first, coarse run had moments, which died in the relaxation."]}, "run_times": {"relaxation_and_ground_state": ["The learned potential PET-MAD, first guess at the structure, which DFT may not use (20 atoms): 17 s on 4 vCPUs (Intel Xeon).", "Our DFT code, r²SCAN single point (20 atoms, 12 k-points, spin-polarised): 32 s on 4 vCPUs (AMD EPYC).", "Our DFT code, r²SCAN single point, 3 runs (20 atoms, 54 k-points, light settings): from 15 s to 38 s (spin-polarised) on 16 vCPUs, summing to 70 s.", "Our DFT code, r²SCAN relaxation, 2 runs (20 atoms): 31 s (120 k-points, 2 steps) and 2.1 min (60 k-points, spin-polarised, 5 steps) on 16 vCPUs (Intel Xeon).", "Our DFT code, r²SCAN single point with band energies (20 atoms, 60 k-points, bands at 124 k-points): 72 s on 16 vCPUs (Intel Xeon).", "Our DFT code, r²SCAN single point with density of states (20 atoms, 24 k-points, 192-point k-mesh for the density of states): 19 s on 16 vCPUs (AMD EPYC).", "Our DFT code, r²SCAN+SOC single point with density of states (20 atoms, 24 k-points, 192-point k-mesh for the density of states): 2.6 min on 16 vCPUs (Intel Xeon).", "Together these used 2.2 vCPU-hours."]}}